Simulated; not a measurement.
{"formula": "Ca5Cu2", "space_group": "C2/c", "property": "relaxed structure and formation energy", "method": {"name": "r²SCAN", "program": "dft", "known_error": "On alloys and other crystals with few anions or none in our tests, it missed measured formation enthalpies by 0.05 eV per atom and volumes by 1.5% on average. Its competing phases and elements may have used any of our builds. Put on one zero, their energies agreed within 0.13 meV per atom in nine of ten, but about one magnetic run in fifty ended in another state."}, "notes": ["A learned potential took the relaxation's first steps, and DFT finished it. No distortion of lower symmetry was looked for, except any that an order of spins or orbitals brings, so the crystal may be unstable against one.", "The hull is built from a list of measured and predicted phases of these elements, in the same method. Most of those were relaxed by a learned potential and then loosely by DFT, which in a few left the potential's cell as it was.", "In our tests the cohesive energies of 22 transition metals missed by 0.4 eV per atom on average, and a compound carries its elements' errors in proportion.", "The states at the Fermi level are averaged over about 0.1 eV.", "A label such as Ca1 counts that element's sites, in the structure's order.", "The formation energy is relative to fcc Ca and fcc Cu.", "Our list of phases has no other structure of this formula, so none was compared."], "structure": {"cell": {"a": 16.933, "b": 6.84, "c": 7.601, "beta": 97.57}, "sites": [["Ca", "4e", 0, 0.0741, 0.25], ["Ca", "8f", 0.0926, 0.3987, 0.9189], ["Ca", "8f", 0.2161, 0.0802, 0.3146], ["Cu", "8f", 0.1108, 0.2055, 0.5807]], "relaxed_in": "r²SCAN", "before_relaxation": {"source": "a calculated one, made by putting other elements into a structure from the Materials Project or the Crystallography Open Database and relaxing it with the learned potential PET-OMat", "space_group": "C2/c", "cell": {"a": 16.9, "b": 6.776, "c": 7.653, "beta": 97.72}, "sites": [["Ca", "4e", 0, 0.0791, 0.25], ["Ca", "8f", 0.0927, 0.3968, 0.9192], ["Ca", "8f", 0.2172, 0.0803, 0.3158], ["Cu", "8f", 0.1104, 0.2035, 0.5808]]}}, "values": {"formation_energy_eV_per_atom": -0.039, "energy_above_hull_meV_per_atom": 33, "cohesive_energy_eV_per_atom": 2.64, "band_gap_eV": 0.0, "states_at_fermi_level_per_eV_per_atom": 0.82, "unenhanced_sommerfeld_coefficient_mJ_per_K2_per_mol_of_atoms": 1.93, "density_g_per_cm3": 2.49, "volume_Å3_per_atom": 31.17, "magnetic_order": "none", "dimensions_of_bonding": 3, "is_polar": false, "nearest_neighbours_Å": {"Ca–Cu": 2.94}, "neighbours": {"Ca1": "4 Cu (2 at 3.07 and 2 at 3.08 Å) and 8 Ca at 3.63 to 3.93 Å", "Ca2": "3 Cu (1 at 2.94, 1 at 2.97 and 1 at 3.69 Å, the nearest two 139° apart) and 6 Ca at 3.75 to 3.90 Å", "Ca3": "3 Cu (1 at 2.99, 1 at 3.05 and 1 at 3.28 Å) and 9 Ca at 3.63 to 4.02 Å", "Cu": "8 Ca (7 at 2.94 to 3.28 and 1 at 3.69 Å)"}, "lowest_mixture_of_other_formulas": [{"formula": "Ca2Cu", "space_group": "Pnma", "share_of_atoms": 0.857, "formation_energy_eV_per_atom": -0.084, "structure_is_from": "the Materials Project"}, {"formula": "Ca", "share_of_atoms": 0.143}], "energy_above_that_mixture_meV_per_atom": 33}, "notes_on_the_results": {"notes": ["The relaxed crystal is itself among the listed phases, one built by analogy.", "No lower state came from starting with parallel or opposed spins."]}, "run_times": {"relaxation_and_ground_state": ["The learned potential PET-MAD, first guess at the structure, which DFT may not use (14 atoms): 19 s on 4 vCPUs (AMD EPYC).", "r²SCAN single point, 2 runs (14 atoms): 18 s (90 k-points, light settings) and 74 s (30 k-points, spin-polarised) on 4 vCPUs (AMD EPYC).", "r²SCAN single point, 9 runs (14 atoms): from 13 s (216 k-points) to 39 s (90 k-points, spin-polarised, light settings) on 16 vCPUs (AMD EPYC), summing to 3.8 min.", "r²SCAN relaxation (14 atoms, 100 k-points, 4 steps): 16 s on 16 vCPUs (AMD EPYC).", "r²SCAN single point with band energies (14 atoms, 100 k-points, bands at 172 k-points): 20 s on 16 vCPUs (AMD EPYC).", "Together these used 78 vCPU-minutes."]}}